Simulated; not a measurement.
{"fragment": "SiF3I", "formula": "SiF3I", "face": "NiSi(111)", "about": "Part of a network of reactions for the thermal atomic layer deposition of NiSi on itself. The slab was cut from the crystal at rev-vdW-DF2's lattice (a = 5.156, b = 3.364, c = 5.600 Å), and is 8.2 Å thick, with its lowest 57% of atoms held and Ni and Si outermost. In rev-vdW-DF2 it had the lowest surface energy, by only 1 to 3%, of 39 endings of 9 low-index faces that aren't polar, each in its smallest cell, at chemical potentials midway between those of the film's equilibria with its two neighbouring solids. In rev-vdW-DF2's tests of this slab with Cl, CO and an adatom, a finer k-mesh than the energies' moved an energy of adsorption by up to 0.01 eV (0.8%), a wider cell (where the site was the same) by 0.009 eV (0.7%), and more held layers by 0.03 eV (2.3%), where the percentages are of those energies' mean size.", "method": "Plane-wave PAW DFT. rev-vdW-DF2 made the structures and vibrations, from starts that learned potentials proposed, and r²SCAN+rVV10, optB88-vdW and RPBE are single points on those structures. optB88-vdW is close kin to rev-vdW-DF2, so their agreement shows little, and RPBE has no dispersion, so it binds large fragments too weakly. A star marks what is adsorbed. Each fragment is alone in its cell on a clean face, where a film that grows is crowded and rough. Energies are electronic, with no zero-point energy unless they say so. The slab is Ni42Si48, with its lowest 51 atoms held, in a cell of 1.16 nm² by 27.5 Å, with a dipole correction. Its k-mesh is 2×2 shifted for structures and 3×3 shifted for energies, which are extrapolated from a Gaussian smearing of 0.2 eV. Each energy had a search for lower electronic states. rev-vdW-DF2's also tested for a magnet, and the other methods have spin only where it found one. Free molecules and solids were relaxed in rev-vdW-DF2 too, in cells and meshes of their own, and each method has one cutoff for them and the slab. Atoms count as bonded within 1.22 times the sum of their covalent radii plus 0.1 Å, and hollows of different stacking aren't told apart. Wavenumbers are with the slab held still, so by the reduced mass the stretch of a bond to one of its atoms is too low, by up to about half where that atom is much the lighter.", "search": "The learned potential PET-MAD relaxed 112 starts, which were made by bringing the free molecule down onto the face, so a form that lies behind a barrier isn't among them. It then tried 96 changes to the lowest. Another learned potential relaxed 144 more starts. DFT relaxed 5 of the proposed structures.", "known_errors": ["Against 9 binding energies of H, O and small molecules on Ru, Rh and Ir, derived from measurements, the mean absolute error was 0.33 eV (29% of the mean size) in rev-vdW-DF2, 0.49 (43%) in r²SCAN+rVV10, 0.33 (29%) in optB88-vdW and 0.29 (25%) in RPBE. In rev-vdW-DF2, all of them were too strong. RPBE's error is mostly that of NH₃ and two alkanes, which it binds too weakly or not at all. In rev-vdW-DF2, 7 differences between them of over 0.2 eV (0.61 on average) were 25% off, and 100% had the right sign. So rev-vdW-DF2 missed our pass mark (0.2 eV and 25%, with differences under 50% off and 85% right in sign). Trends between faces are barely tested. No measured case had a halogen, a precursor or a large ligand, or was on Mo or a compound.", "A random 75 early fragments were searched again, about three times as hard and from another seed. In rev-vdW-DF2 that found a state over 0.1 eV lower (3% of a mean formation energy) in 6 of them, by at most 0.8 eV. The larger ones among them had had about 50 to 65 starts on PET-MAD, where later ones have 112."], "adsorption_energy_eV": {"reaction": "SiF3I(g) → SiF3I*", "rev-vdW-DF2": -0.4, "r²SCAN+rVV10": -0.44, "optB88-vdW": -0.48, "RPBE": 0.17, "range": "0.65 eV, 174% of their mean size (0.08 eV without RPBE)", "signs": "differ, but only by RPBE's"}, "formation_energy_eV": {"reaction": "3 HF(g) + SiH4(g) + HI(g) → SiF3I* + 4 H2(g)", "rev-vdW-DF2": -4.82, "r²SCAN+rVV10": -5.17, "optB88-vdW": -5.07, "RPBE": -3.81, "range": "1.36 eV, 29% of their mean size (0.35 eV without RPBE)", "signs": "agree"}, "desorption": {"about": "Whole, by detailed balance with an ideal gas, assuming that every collision sticks with no barrier, on 15 sites a nm². It may react sooner. The adsorbate's atoms vibrate harmonically on a rigid slab, with imaginary modes and those under 50 cm⁻¹ raised to that, which understates the entropy of what is loosely bound.", "°C": [200, 300, 400], "rev-vdW-DF2_zero_point_change_on_adsorbing_eV": 0.02, "free_energy_of_adsorption_at_10_Pa_eV": {"rev-vdW-DF2": [0.83, 1.07, 1.3], "r²SCAN+rVV10": [0.78, 1.02, 1.26], "optB88-vdW": [0.75, 0.99, 1.22]}, "log10_rate_constant_per_s": {"rev-vdW-DF2": [12.5, 13.1, 13.4], "r²SCAN+rVV10": [12.1, 12.7, 13.1], "optB88-vdW": [11.7, 12.4, 12.8], "range": [0.8, 0.7, 0.6]}, "unbound_at_this_structure_or_too_weakly_bound_for_a_rate_in": ["RPBE"]}, "in_rev-vdW-DF2": {"bonded": "no bond to the slab", "bonds_to_the_slab_Å": "none, and the nearest contact is 3.43 Å", "own_bonds_Å": {"F1–Si2": 1.58, "Si2–F3": 1.58, "Si2–F4": 1.58, "Si2–I5": 2.42}, "bader_charge_e": 0.0, "bader_charges_e": {"F1": -0.84, "Si2": 3.0, "F3": -0.84, "F4": -0.83, "I5": -0.47}, "work_function_eV": {"clean": 4.92, "with_it": 4.85}, "largest_move_of_a_slab_atom_Å": 0.06, "wavenumbers_cm-1": "9 14 16 24 32 34 164 166 220 302 306 442 804 946 949", "structure_Å": "F1 0.00 0.00 3.39; Si2 -0.57 -1.42 3.79; F3 0.47 -2.52 3.30; F4 -0.67 -1.50 5.36; I5 -2.74 -1.78 2.78"}, "run_times": ["a search for a fragment's poses with the learned potential PET-MAD (95 atoms): 1,599 s on 16 vCPUs (Intel Xeon).", "relaxations with a learned potential, and not DFT (95 atoms): 17 s on one shared H100.", "rev-vdW-DF2 relaxation of a slab, 6 runs (90 to 95 atoms): 40 to 262 s each on 16 vCPUs (AMD EPYC, Intel Xeon).", "rev-vdW-DF2 single point on a slab, with a search for lower electronic states, 3 runs (90 to 95 atoms): 25 to 306 s each on 16 vCPUs (AMD EPYC).", "r²SCAN+rVV10 single point on a slab, with a search for lower electronic states, 2 runs (90 to 95 atoms): 160 to 171 s each on 16 vCPUs (AMD EPYC).", "optB88-vdW single point on a slab, with a search for lower electronic states, 2 runs (90 to 95 atoms): 38 to 54 s each on 16 vCPUs (AMD EPYC).", "RPBE single point on a slab, with a search for lower electronic states, 2 runs (90 to 95 atoms): 40 to 71 s each on 16 vCPUs (AMD EPYC, Intel Xeon).", "rev-vdW-DF2 force constants of an adsorbate by finite differences in the DFT code (95 atoms): 424 s on 16 vCPUs (AMD EPYC)."]}